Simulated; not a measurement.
{"property": "binding energies and charge levels of a defect pair", "host": "3C-SiC", "formula": "SiC", "space_group": "F-43m", "defect": "O on a site of C next to O on a site of C", "symbol": "O_C–O_C", "method": "The defects' values and the gaps are calculated by DFT, and not measured. The main ones are the hybrid HSE06's, with r²SCAN's beside them where those were obtained. The program is the DFT code, a plane-wave PAW code, at 420 eV, with one mean-value k-point in each supercell. In every functional the cell is held at r²SCAN's lattice, and the host's sites and the distances between them are r²SCAN's. At each charge r²SCAN relaxed many starts in the small cell (sites, bonds made or broken, spins and random moves), and the best of those in the main cell. HSE06 then relaxed the best few at the charges that might be stable, with further starts where a carrier might settle on one atom. In the main cell the lowest states' energies add r²SCAN's change from that k-point to a 2×2×2 mesh. Charged cells have Kumagai and Oba's correction (Phys. Rev. B 89, 195205), by our own code, with the static permittivity. Band edges are the perfect crystal's in the same functional, a hybrid's from a coarse mesh plus r²SCAN's change to a fine one, and they aren't shifted to the measured gap. As a check of the size, r²SCAN's lowest structures were relaxed again in the large cell. There is no spin–orbit coupling, dispersion term or vibrational energy. Each run's spin is collinear and fixed. Open shells with no net spin were tried only on dangling bonds in a covalent crystal, or where some moments had turned over by themselves. Holes on separate anions were mostly tried only with parallel spins, so their net spin is undecided.", "known_error": "Against 60 measured levels of pairs, most of them in Si and none a deep one in an oxide, this method's HSE06 missed by 0.09 eV on average and by at most 0.42, so close levels or spins may be in the wrong order, and 14 of the 60 came out metastable or at or beyond a band's edge. Against 18 measured binding energies HSE06 missed by 0.21 eV on average and by at most 0.74, nearly always binding too strongly. Other functionals' values weren't checked against measurements. Levels in wide-gap oxides and nitrides are probably less sure, since they move with the share of exact exchange. The large cell moved about 95% of r²SCAN's levels and bindings by 0.09 eV or less, though it tends to move a layered host's further. Searching 61 defects again, with three times the random moves, found a lower state in HSE06 for 5 of them, by 0.2 to 0.5 eV, and at 7 of 183 stable charges.", "definitions": "The two parts are nearest neighbours of their kinds of site, and an interstitial lies beside its partner or on an atom beside it. A binding energy is the separate parts' energy less the pair's, so it's positive where they attract. At a fixed charge the parts share it in the cheapest way that their counted states allow, which may leave a hole (h⁺) or an electron (e⁻) to the crystal. At a given Fermi level each has its own stable charge, and electrons come and go at that level. A neutral defect is the lowest of its neutral state and its charged ones with their carriers given to the crystal, at the band's edge or self-trapped. Each charge has the lowest sites, shape and spin that were found for it, so a level may join states on unlike sites. Levels are thermodynamic. Stable charges, structures and unlabelled values are HSE06's. A level at or just beyond an edge is of a localised state, and may lie inside the real gap, above all where HSE06's is too narrow. Another functional's values are for the same charges, from its own valence band, and may lie outside its own gap. They're left out where no such state was obtained in it, or its lowest isn't counted. A state isn't counted if a carrier has over 30% of its weight spread on the far half of the atoms, so shallow, hydrogen-like levels are missing, and such a donor or acceptor shows as charged across the gap. Nor is one in which the host breaks down at an extreme charge, by joining its anions with more holes than the parts bring or by further atoms leaving their sites, though most that have a milder charge's shape do count, as do most pairs with v_O at +2. Such states weren't searched in full. A state's energy is its cell's less the perfect cell's, with its electrons exchanged at the valence band's top and no reservoir for its atoms. Its nearest atoms are in Å from its middle. An atom's moment is the spin in its share of the cell, which can be a neighbour's dangling bond's. A small v is a vacancy.", "notes_with_values_in_HSE06_unless_they_name_another_method": ["Some of these results are doubtful; see the notes after them."], "band_gap_eV": {"HSE06": 2.23, "r2SCAN": 1.71}, "binding_energies": {"at_fixed_charge": [{"reaction": "O_C(+2) + O_C(+2) → O_C–O_C(+4)", "binding_eV": {"HSE06": -1.6, "r2SCAN": -1.59, "r2SCAN_in_the_large_cell": -1.6}}, {"reaction": "O_C(+1) + O_C(+1) → O_C–O_C(+2)", "binding_eV": {"HSE06": 0.75, "r2SCAN": 0.6, "r2SCAN_in_the_large_cell": 0.56}}], "by_fermi_level_in_HSE06": [{"fermi_level": "the valence band's top", "reaction": "O_C(+2) + O_C(+2) → O_C–O_C(+4)", "binding_eV": {"HSE06": -1.6}}, {"fermi_level": "mid-gap", "reaction": "O_C(+2) + O_C(+2) + 2 e⁻ → O_C–O_C(+2)", "binding_eV": {"HSE06": -0.81}}, {"fermi_level": "the conduction band's bottom", "reaction": "O_C(0) + O_C(0) → O_C–O_C(+2) + 2 e⁻", "binding_eV": {"HSE06": 0.7}}], "between_neutral_defects_in_HSE06": {"binding_eV": {"HSE06": 0.7}, "with_their_carriers_in_the_crystal": ["O_C–O_C(+2)"]}, "further_apart_in_r2SCAN": {"charge": 4, "about": "Some pairings beyond nearest neighbours, on the nearest pair's kinds of site, each relaxed once at its spin, with no search. A negative energy means that it's bound more strongly.", "pairings": [{"sites_apart_Å": 4.36, "energy_above_the_nearest_pair_eV": {"r2SCAN": -0.4}}]}}, "stable_charges_in_HSE06": [4, 2], "charge_transition_levels": [{"transition": "(+4/+2)", "above_valence_band_eV": {"HSE06": 0.72, "r2SCAN": 0.34, "r2SCAN_in_the_large_cell": 0.31}, "below_conduction_band_in_HSE06_eV": 1.51}], "levels_of_metastable_charges_between": [{"transition": "(+4/+3)", "above_valence_band_eV": {"HSE06": 1.17, "r2SCAN": 0.71}, "below_conduction_band_in_HSE06_eV": 1.06}, {"transition": "(+3/+2)", "above_valence_band_eV": {"HSE06": 0.27, "r2SCAN": -0.04}, "below_conduction_band_in_HSE06_eV": 1.96}], "parts_alone": {"O_C": {"stable_charges_in_HSE06": [2, 1, 0], "charge_transition_levels": [{"transition": "(+2/+1)", "above_valence_band_eV": {"HSE06": 1.89, "r2SCAN": 1.44, "r2SCAN_in_the_large_cell": 1.39}, "below_conduction_band_in_HSE06_eV": 0.34}, {"transition": "(+1/0)", "above_valence_band_eV": {"HSE06": 2.2, "r2SCAN": 1.74, "r2SCAN_in_the_large_cell": 1.66}, "below_conduction_band_in_HSE06_eV": 0.02}]}}, "states": [{"method": "HSE06, with r²SCAN's change to the finer mesh in its energy", "charge": 4, "stable_for_fermi_levels_eV": [0.0, 0.72], "net_spin_μB": 0, "structure": "One O lies on a 4-fold site of C, with 4 Si at 1.81 to 2.32 Å. One O lies on a 4-fold site of C, with 4 Si at 1.81 to 2.32 Å. Those two atoms are 2.76 Å apart.", "energy_eV": {"HSE06": -634.426}, "of_which_Kumagai_Oba_correction_eV": 2.286, "nearest_atoms": ["O 0.97 0.00 -0.98", "O -0.97 0.00 0.98", "Si 0.00 1.17 0.00", "Si 0.07 -1.11 2.25", "Si -2.25 -1.11 -0.07", "Si -0.07 -1.11 -2.24", "Si 2.24 -1.11 0.07", "Si 2.33 1.29 -2.33", "Si -2.34 1.30 2.34"]}, {"method": "HSE06, with r²SCAN's change to the finer mesh in its energy", "charge": 3, "stable_for_fermi_levels_eV": null, "net_spin_μB": 1, "structure": "One O lies on a 4-fold site of C, with 3 Si at 1.87 to 1.89 Å. One O lies 0.38 Å from a 4-fold site of C, with 3 Si at 1.78 to 1.87 Å. Those two atoms are 2.99 Å apart. Its largest moments, in μB, are 0.29 on Si, 0.18 on Si and 0.10 on O.", "energy_eV": {"HSE06": -633.257}, "of_which_Kumagai_Oba_correction_eV": 1.3}, {"method": "HSE06, with r²SCAN's change to the finer mesh in its energy", "charge": 2, "stable_for_fermi_levels_eV": [0.72, 2.23], "net_spin_μB": 0, "structure": "One O lies on a 4-fold site of C, with 3 Si at 1.85 to 1.87 Å. One O lies 0.60 Å from a 4-fold site of C, with 3 Si at 1.80 to 1.81 Å. Those two atoms are 2.89 Å apart. Of the host's other atoms, these have drawn together: Si–Si from 3.08 to 2.38 Å.", "energy_eV": {"HSE06": -632.989}, "of_which_Kumagai_Oba_correction_eV": 0.592, "nearest_atoms": ["O 1.02 0.12 -1.02", "O -1.02 -0.12 1.02", "Si -2.39 -0.89 0.15", "Si -0.15 -0.89 2.39", "Si -0.76 1.65 0.76", "Si 2.01 -0.84 0.21", "Si -0.21 -0.84 -2.01", "Si 1.99 1.38 -1.99", "C 0.91 -1.91 1.27", "C -1.27 -1.91 -0.91"]}, {"method": "HSE06", "charge": 1, "stable_for_fermi_levels_eV": null, "net_spin_μB": 1, "structure": "One O lies 0.70 Å from a 4-fold site of C, with 2 Si at 1.67 Å. One O lies 0.34 Å from a 4-fold site of C, with 3 Si at 1.84 to 1.85 Å. Those two atoms are 3.50 Å apart. Of the host's other atoms, these have drawn together: Si–Si from 3.08 to 2.46 Å. Its largest moments, in μB, are 0.45 on Si and 0.10 on O.", "energy_eV": {"HSE06": -630.552}, "of_which_Kumagai_Oba_correction_eV": 0.153}, {"method": "HSE06, with r²SCAN's change to the finer mesh in its energy", "charge": 0, "stable_for_fermi_levels_eV": null, "net_spin_μB": 0, "structure": "One O lies between the sites, with 2 Si at 1.66 to 1.70 Å. One O lies 0.40 Å from a 4-fold site of C, with 3 Si at 1.79 to 1.89 Å. A 4-fold site of C is empty, 1.32 Å from the O and 3.44 Å from the O. Those two atoms are 2.39 Å apart. Of the host's other atoms, these have drawn together: Si–Si from 3.08 to 2.35 Å.", "energy_eV": {"HSE06": -628.198}, "of_which_Kumagai_Oba_correction_eV": 0}], "search": {"charges_tried": [0, 1, 2, 3, 4, 5, 6], "r2SCAN_relaxations_in_the_small_cell": 339, "r2SCAN_relaxations_in_the_main_cell": 25, "HSE06_relaxations": 12}, "host_crystal": {"lattice": "relaxed in r²SCAN", "primitive_cell_Å": ["2.1781 -2.1781 0.0000", "-2.1781 0.0000 -2.1781", "2.1781 2.1781 0.0000"], "atoms_Å": ["Si 0.0000 0.0000 0.0000", "C 1.0891 -1.0891 -1.0891"], "static_permittivity_in_r2SCAN_xx_yy_zz": [9.8, 9.8, 9.8], "supercells": {"small": {"atoms": 90, "nearest_image_Å": 10.2}, "main": {"atoms": 216, "nearest_image_Å": 13.1, "matrix": [[-3, 0, 3], [-3, 0, -3], [-3, -6, -3]], "k_point": [0.23, -0.23, -0.25]}, "large": {"atoms": 512, "nearest_image_Å": 17.4}}}, "notes_on_the_results": {"notes_with_values_in_HSE06_unless_they_name_another_method": ["O_C–O_C(+1) has a state whose carrier is too diffuse for this cell (37% of it is on the far half of the atoms), which isn't counted. As the cell gives it, it would be stable by up to 0.11 eV, so a level near that band may be missing."]}, "run_times": ["search of many r²SCAN relaxations, four at a time, in the small cell, 9 runs (90 atoms): 496 to 957 s each on 16 vCPUs (AMD EPYC).", "r²SCAN relaxation, in the main cell, 27 runs: 43 to 263 s each on 8 vCPUs (AMD EPYC, Intel Xeon).", "HSE06 band edges, in the primitive cell (2 atoms): 6 s on 32 vCPUs (AMD EPYC).", "r²SCAN band edges, in the primitive cell, 2 runs (2 atoms): 4 to 17 s each on 32 vCPUs (AMD EPYC).", "HSE06 relaxation, in the main cell, 13 runs: 5 to 16 s each on one H100.", "r²SCAN single point, in the main cell on 2×2×2 k-points, 19 runs: 58 to 188 s each on 16 vCPUs (AMD EPYC).", "r²SCAN single point, in the main cell, 7 runs: 31 to 95 s each on 8 vCPUs (AMD EPYC).", "r²SCAN relaxation, in the large cell, 4 runs: 5 to 11 s each on one H100."]}